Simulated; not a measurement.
{"formula": "LiTiS2", "space_group": "P-3m1", "property": "surface energy and work function", "of": {"face": "(0 0 0 1)", "termination": "half a plane of Li, with S at 1.63 Å beneath it as cut"}, "method": {"name": "r²SCAN on a slab", "program": "dft", "known_error": "In our r²SCAN tests on four faces of Fe and Ni, work functions were 0.25 to 1.0 eV too low, and Fe's mean surface energy matched measurement; other magnets' are untested."}, "notes": ["The slab was started in the crystal's magnetic order, and no other was tried at the face.", "The surface stress is rough: in our test on one face of a metal, it went from 0.8 to 1.9 N/m with the mesh and the thickness.", "The moments are sizes, for each element's outermost atoms, however deep those lie. Each is within a sphere whose radius is about 0.4 of its atom's shortest bond, so a change in that bond at the face changes the value by that alone.", "The cut leaves half of one plane on each side, and a face that ends in a whole plane can have very different values.", "The cut breaks 28.6 Li–S (2.59 Å) bonds per nm², for the two new faces together.", "The slab is bare and stoichiometric. A learned potential (PET-OMat) chose its cut and starting positions, from which r²SCAN relaxed it. A reconstruction may have been missed, and no other thickness was tried.", "The remaining notes are on the crystal's structure and ground state.", "Without a U, r²SCAN can turn an insulating sulfide or selenide with moments into a metal, as r²SCAN did GaV₄S₈ in our tests, though most such metals had no gap in HSE06 either.", "r²SCAN can give a metal moments that are too large, or that the real one lacks, and can choose the wrong order."], "caution": "The crystal's structure or ground state is in some doubt; see the notes after the results.", "values": {"surface_energy_J_per_m2": 0.65, "work_function_eV": 2.08, "tensile_surface_stress_averaged_over_directions_N_per_m": -0.6, "outer_atoms_move_out_from_slab_middle_A": {"Li": -0.43}, "moment_within_spheres_of_topmost_atoms_μB": {"Ti": 0.72}, "their_moment_within_spheres_in_the_crystal_μB": {"Ti": 0.67}}, "structure": {"cell": {"a": 3.479, "c": 6.158}, "sites": [["Li", "1a", 0, 0, 0], ["Ti", "1b", 0, 0, 0.5], ["S", "2d", "1/3", "2/3", 0.2647]], "relaxed_in": "r²SCAN", "starting_structure": "a measured one from the Crystallography Open Database", "slab": {"atoms": 24, "thickness_A": 18.5, "surface_cell": {"a": 3.48, "b": 6.03, "gamma": 90.0}}}, "ground_state": {"method": "r²SCAN", "program": "dft", "energy_above_hull_meV_per_atom": 0, "magnetic_order": "ferromagnetic", "kind_of_order_is_decided_in_this_method": false}, "notes_on_the_results": {"notes": ["The remaining notes are on the crystal's structure and ground state.", "The magnetic order is undecided, since the lowest states are too close to rank with confidence."]}, "run_times": {"this_property": ["The learned potential PET-OMat, first guess at the structure, which DFT may not use (4 atoms): 11 s on 4 vCPUs (AMD EPYC).", "The learned potential PET-OMat, screening and relaxations of candidate slabs, 3 runs (at most 96 atoms): from 23 s (1 face) to 2.0 min (12 faces) on 16 vCPUs (Intel Xeon), summing to 2.8 min.", "r²SCAN relaxation in a fixed cell, 4 runs (spin-polarised, cell with vacuum): from 35 s (16 atoms, 66 k-points, 5 steps) to 58 s (24 atoms, 66 k-points, 6 steps) on 16 vCPUs, summing to 3.0 min.", "r²SCAN single point, 5 runs (spin-polarised): from 13 s (16 atoms, 144 k-points, cell with vacuum) to 56 s (24 atoms, 144 k-points, cell with vacuum) on 16 vCPUs, summing to 2.3 min.", "r²SCAN single point (4 atoms, 3,168 k-points, spin-polarised): 1.8 min on 4 vCPUs (Intel Xeon).", "Together these used 2.3 vCPU-hours.", "These runs were for 3 cuts of its faces together."]}}